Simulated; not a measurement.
{"formula": "CsNaMoS4", "space_group": "P2_1/m", "property": "spin–orbit splittings at the band edges", "method": {"name": "r²SCAN with spin–orbit coupling", "program": "dft", "known_error": "In our tests on 11 semiconductors with no atom heavier than tellurium, r²SCAN's split-off energies were typically 5% under the measured ones (in Carrier and Wei, arXiv:cond-mat/0403409), while its gaps are usually too narrow, and its spin splittings have had only one test against measurement (Sakano et al., arXiv:1205.3005)."}, "notes": ["The bands, and so the gap, were made self-consistent with spin–orbit coupling, with no atom moved.", "The crystal has an inversion, which with time reversal keeps every level twofold, so no band's spins are split.", "Coordinates of k are in the reciprocal axes of the conventional cell.", "The remaining notes are on the crystal's structure and ground state.", "The gap in r²SCAN+rVV10 is typically 20 to 30% too narrow, by our tests."], "values": {"r²SCAN_gap_without_the_coupling_eV": 1.62, "r²SCAN_gap_with_the_coupling_eV": 1.62, "valence_top_at": "zone-boundary point k = (0.5, 0, −0.5)", "conduction_bottom_at": "Γ", "valence_spin_splitting_meV": 0, "valence_spin_splitting_coefficient_α_eV_Å": 0, "conduction_spin_splitting_meV": 0, "conduction_spin_splitting_coefficient_α_eV_Å": 0}, "structure": {"cell": {"a": 6.252, "b": 6.964, "c": 9.738, "beta": 110.89}, "sites": [["Cs", "2e", 0.1906, 0.25, 0.4147], ["Na", "2e", 0.2899, 0.25, 0.9696], ["Mo", "2e", 0.6846, 0.25, 0.8141], ["S", "2e", 0.8939, 0.25, 0.0465], ["S", "2e", 0.8931, 0.25, 0.6745], ["S", "4f", 0.5392, 0.4974, 0.2327]], "relaxed_in": "r²SCAN+rVV10", "starting_structure": "a calculated one from the Alexandria database"}, "ground_state": {"method": "r²SCAN+rVV10", "program": "dft", "energy_above_hull_meV_per_atom": 34, "magnetic_order": "none"}, "notes_on_the_results": {"notes": ["Without the coupling, neither edge is a threefold level that lies clear of the other bands, so no split-off energy is given."]}, "run_times": {"this_property": ["r²SCAN single point, 2 runs (14 atoms): 7 s (24 k-points) and 22 s (96 k-points) on 4 vCPUs (Intel Xeon).", "r²SCAN single point with band energies, 2 runs (14 atoms, 24 k-points): 11 s (bands at 84 k-points) and 16 s (bands at 52 k-points) on 16 vCPUs (Intel Xeon).", "r²SCAN single point with band energies, 2 runs (14 atoms, 24 k-points): 19 s (bands at 10 k-points) and 27 s (bands at 20 k-points) on 4 vCPUs (Intel Xeon).", "r²SCAN+SOC single point with band energies (14 atoms, 24 k-points, with a search for the band edges over many further k-points): 10 s on 16 vCPUs (AMD EPYC).", "Together these used 15 vCPU-minutes."]}}